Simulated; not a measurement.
{"formula": "Rb2AgGaF6", "space_group": "Fm-3m", "property": "band gap", "method": {"name": "HSE06, without phonons or spin–orbit coupling, but for the values that name the coupling", "program": "dft"}, "structure": {"cell": {"a": 8.604}, "sites": [["Rb", "8c", 0.25, 0.25, 0.25], ["Ag", "4a", 0, 0, 0], ["Ga", "4b", 0.5, 0.5, 0.5], ["F", "24e", 0.2794, 0, 0]], "relaxed_in": "r²SCAN", "starting_structure": "a calculated one from the Materials Project"}, "values": {"band_gap_eV": 4.5, "gap_type": "direct", "valence_top_at": "Γ", "conduction_bottom_at": "Γ", "least_direct_gap_eV": 4.5, "band_gap_with_spin_orbit_eV": 4.45}, "ground_state": {"method": "r²SCAN", "program": "dft", "energy_above_hull_meV_per_atom": 0, "band_gap_eV": 3.05, "magnetic_order": "none"}, "notes_on_the_results": {"notes": ["The valence bands are as high at X, to within 0.01 eV.", "The gap with spin–orbit coupling is HSE06's, less the 0.05 eV that the coupling takes from the gap in r²SCAN on this structure."], "on_the_method": {"known_error": "In our tests on ten ionic halides to which it gave 4 to 6 eV, HSE06 was 1.1 to 2.6 eV narrower than the measured band gap."}}, "run_times": {"this_property": ["HSE06 single point with band energies (10 atoms, 3×3×3 k-mesh, bands at 3 k-points): 8 s on 16 vCPUs (AMD EPYC).", "r²SCAN+SOC single point with band energies (10 atoms, 4×4×4 k-mesh, with a search for the band edges over many further k-points): 4 s on 16 vCPUs (AMD EPYC).", "Together these used 3.2 vCPU-minutes.", "Of these, the runs added for a study of the band edges with spin–orbit coupling (methods run: r²SCAN+SOC) used 64 vCPU-seconds.", "A calculation may also rest on runs that weren't added for it."]}}